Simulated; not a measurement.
{"formula": "Mn2CrTi3(PO4)6", "space_group": "R3", "property": "magnetic ground state among collinear orders", "method": {"name": "r²SCAN+U (U = 1.7 eV on Mn, 1 eV on Cr and 1.4 eV on Ti)", "program": "dft", "known_error": "On oxides and halides with a U in our tests, it told rightly whether a magnet has a net moment or is an antiferromagnet in 158 of 184, missed measured ordered moments by 0.3 μB on average, and gave an order to 10 of 11 that really have none. Its competing phases and elements may have used one too. Put on one zero, their energies agreed within 0.13 meV per atom in nine of ten, but about one magnetic run in fifty ended in another state."}, "notes": ["The moments are spins alone, and a site's is that within a sphere whose radius is about 0.4 of its atom's shortest bond.", "A label such as Mn1 counts that element's sites, in the structure's order.", "In our tests on oxides, the gap in r²SCAN with a U missed measured ones by 0.5 eV on average, and was about as often too wide as too narrow."], "caution": "Some of these results are doubtful; see the notes after them.", "structure": {"cell": {"a": 8.583, "c": 20.903}, "sites": [["Mn", "3a", 0, 0, -0.0009], ["Mn", "3a", 0, 0, 0.4969], ["Cr", "3a", 0, 0, 0.6393], ["Ti", "3a", 0, 0, 0.1456], ["Ti", "3a", 0, 0, 0.3566], ["Ti", "3a", 0, 0, 0.8525], ["P", "9b", 0.0051, 0.2923, 0.7469], ["P", "9b", 0.0009, 0.7047, 0.2502], ["O", "9b", -0.0055, 0.8086, 0.1908], ["O", "9b", 0.0116, 0.2002, 0.6865], ["O", "9b", 0.0116, 0.832, 0.9185], ["O", "9b", 0.0271, 0.1949, 0.4218], ["O", "9b", 0.1335, 0.6698, 0.9776], ["O", "9b", 0.1402, 0.4878, 0.4737], ["O", "9b", 0.1697, 0.4855, 0.7454], ["O", "9b", 0.1712, 0.6905, 0.242]], "relaxed_in": "r²SCAN+U (U = 1.7 eV on Mn, 1 eV on Cr and 1.4 eV on Ti)", "starting_structure": "a calculated one from the Materials Project"}, "values": {"magnetic_order": "ferrimagnetic", "kind_of_order_is_decided_in_this_method": false, "net_moment_μB_per_formula_unit": 6.0, "magnetisation_T": 0.16, "site_moments_μB": {"Mn1": 4.36, "Mn2": 4.34, "Cr": -2.4, "Ti1": -0.04, "Ti2": -0.66}, "list_of_orders": [{"order": "spins opposed in all of the Mn2–Ti2 pairs at 2.98 Å, none of the Mn1–Ti2 pairs at 4.98 Å and all of the Cr–Mn1 pairs at 4.98 Å", "energy_meV_per_magnetic_atom": -14.4}, {"order": "spins opposed in all of the Mn2–Ti2 pairs at 2.98 Å, 1/3 of the Mn1–Ti2 pairs at 4.98 Å and 1/3 of the Cr–Mn1 pairs at 4.98 Å", "energy_meV_per_magnetic_atom": -14.3}, {"order": "spins opposed in all of the Mn2–Ti2 pairs at 2.98 Å, 2/3 of the Mn1–Ti2 pairs at 4.98 Å and 1/3 of the Cr–Mn1 pairs at 4.98 Å", "energy_meV_per_magnetic_atom": -14.2}, {"order": "the ground state's order (spins opposed in all of the Mn2–Ti2 pairs at 2.98 Å, all of the Mn1–Ti2 pairs at 4.98 Å and all of the Cr–Mn1 pairs at 4.98 Å)", "energy_meV_per_magnetic_atom": -14.1}, {"order": "parallel spins", "energy_meV_per_magnetic_atom": 0}]}, "ground_state": {"method": "r²SCAN+U", "program": "dft", "energy_above_hull_meV_per_atom": 0}, "notes_on_the_results": {"notes": ["By their coarse meshes of k-points, the list's energies can be several meV off.", "The magnetic order is undecided, since the lowest states are too close to rank with confidence. One of them has opposed spins and no net moment, and the values are for another. Spins are opposed in all of the Mn2–Ti2 pairs at 2.93 Å and in all of the Cr–Mn2 pairs at 2.98 Å.", "No state is clearly lower than this one, of those found from 32 collinear starts. The list's distances and energies, per magnetic atom, are from rougher runs with fewer k-points, on the structure relaxed from parallel spins. With the two compared states relaxed and with the full k-points, this state lies 15.9 meV per magnetic atom below parallel spins. The list leaves out further states, from −14.2 up. The atoms that count as magnetic here are all of the Mn, all of the Cr and 1/3 of the Ti.", "The electrons with a U may settle in several states, and this is the lowest that a search found in this cell."]}}